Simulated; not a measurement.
{"formula": "Sr3VN3", "space_group": "P6_3/m", "property": "band gap", "method": {"name": "HSE06, without phonons or spin–orbit coupling, but for the values that name the coupling", "program": "dft", "known_error": "In our tests on 150 semiconductors to which it gave 1 to 4 eV, HSE06 missed the measured gap by 0.3 eV on average, and was up to about 1 eV too narrow in ionic ones."}, "notes": ["HSE06's band edges were sought on its k-mesh, at points where the ground state's bands lie at or near their edges, and where its own levels pointed to a narrower gap. So a place that symmetry doesn't fix is usually taken from those bands, and is only rough.", "Coordinates of k are in the reciprocal axes of the conventional cell."], "structure": {"cell": {"a": 7.706, "c": 5.368}, "sites": [["Sr", "6h", 0.3693, 0.0946, 0.25], ["V", "2c", "1/3", "2/3", 0.25], ["N", "6h", 0.1235, 0.7094, 0.25]], "relaxed_in": "r²SCAN", "starting_structure": "a calculated one from the Alexandria database"}, "values": {"band_gap_eV": 1.14, "gap_type": "indirect", "valence_top_at": "H", "conduction_bottom_at": "K", "least_direct_gap_eV": 1.63, "least_direct_gap_at": "near k = (0.32, 0.31, 0.17)", "band_gap_with_spin_orbit_eV": 1.14}, "ground_state": {"method": "r²SCAN", "program": "dft", "energy_above_hull_meV_per_atom": 70, "band_gap_eV": 0.48, "magnetic_order": "none"}, "notes_on_the_results": {"notes": ["Spin–orbit coupling doesn't change the gap in r²SCAN on this structure, and so is taken not to change HSE06's."]}, "run_times": {"this_property": ["HSE06 single point with band energies (14 atoms, 80 k-points, bands at 5 k-points): 38 s on 16 vCPUs (AMD EPYC).", "r²SCAN+SOC single point with band energies (14 atoms, 80 k-points, with a search for the band edges over many further k-points): 12 s on 16 vCPUs (AMD EPYC).", "Together these used 13 vCPU-minutes.", "Of these, the runs added for a study of the band edges with spin–orbit coupling (methods run: r²SCAN+SOC) used 3.2 vCPU-minutes.", "A calculation may also rest on runs that weren't added for it."]}}